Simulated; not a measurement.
{"material": "amorphous Si₀.₈Mg₀.₂O₁.₈ on SiGe", "family": "amorphous insulators on silicon, germanium and other cubic channels", "design": {"channel": "SiGe", "host": "Si", "guest": "Mg", "share": 0.2, "nitrogen": 0}, "what": "one cell of amorphous Si₀.₈Mg₀.₂O₁.₈", "formula": "Mg8O72Si32", "method": "Quenched from the melt with the learned potential PET-MAD, which also gave the vibrations, and relaxed with its cell in r²SCAN (our DFT code). The gap with vibrations is from one snapshot, so its difference from the gap at rest is noisy. A gap is at Γ. It passes over one filled level for every 20 anions, and up to as many empty ones that are spread over fewer than ten atoms. The optical permittivity is from r²SCAN in VASP.", "check_against_measurements": {"summary": "This method failed its check, against internal photoemission from one group on 12 channels and photoemission from seven groups on silicon. Between channels, a change in the insulator's conduction edge over the channel's valence edge was 0.68 eV off (root mean square), where 0.5 was allowed and predicting no change gives 0.70. A change of insulator was 0.69 eV off for electrons, against 0.64, and 0.87 for holes, against 0.92. Without silica, both were about twice as far off as predicting no change. Against internal photoemission, the conduction edges of insulators other than silica lay 0.5 eV too low on silicon, on average, and 0.5 eV too high on germanium. Barriers for holes were 0.7 eV too high on average, and Al₂O₃'s and HfO₂'s on silicon 0.9 to 2.3 eV too high. Nine of the alloy channels weren't compared, SiGe among them. The channel's gap, which the barrier for electrons subtracts, is unchecked, as are the density, the permittivity and the bonds.", "properties": {}}, "caveats": ["By our own rule, a cell is partly crystallised if its cations' strongest Bragg peak is over half a perfect crystal's. Glassy ones have 0.15 to 0.4 of it, and some lie between.", "The hybrid's gaps of these glasses can miss those of real films by about 2 eV either way. Silica's is 9.9 eV against a measured 8.9 (Afanas'ev and Stesmans, 2000)."], "quench_ps": 13.8, "partly_crystallised": false, "density_g_cm3": 2.324, "optical_permittivity_zz": 2.204, "gap_ev": {"r2scan": 4.929, "hse06": 6.038, "dielectric_dependent_pbe0": 8.849, "dielectric_dependent_pbe0_with_vibrations": 8.589}, "cations": {"Mg": {"anions_around": 4.375, "median_bond_angstrom": 1.993}, "Si": {"anions_around": 4.0, "median_bond_angstrom": 1.622}}, "largest_force_left_ev_angstrom": 0.022, "structure_from_learned_potential": {"lattice_angstrom": [[11.691, 0.0, 0.0], [0.0, 11.691, 0.0], [0.0, 0.0, 11.691]], "sites_fractional": [["Mg", 0.4125, 0.575, 0.1405], ["O", 0.8333, 0.1149, 0.7651], ["Si", 0.1809, 0.5439, 0.2792], ["O", 0.8411, 0.9795, 0.3762], ["Si", 0.9504, 0.2961, 0.5315], ["Si", 0.3819, 0.9412, 0.5203], ["Mg", 0.6938, 0.4375, 0.1908], ["O", 0.837, 0.5687, 0.13], ["O", 0.4309, 0.2891, 0.3971], ["O", 0.4862, 0.7409, 0.1067], ["O", 0.642, 0.48, 0.6058], ["Si", 0.5003, 0.0895, 0.1755], ["Si", 0.7598, 0.4191, 0.6444], ["O", 0.548, 0.6582, 0.5204], ["O", 0.8936, 0.711, 0.7036], ["O", 0.0595, 0.0396, 0.3778], ["O", 0.2828, 0.9756, 0.4306], ["Si", 0.1306, 0.5608, 0.9015], ["O", 0.2056, 0.9692, 0.2224], ["Mg", 0.6445, 0.0083, 0.9616], ["O", 0.7921, 0.2454, 0.0766], ["O", 0.4266, 0.4684, 0.532], ["Mg", 0.3677, 0.8753, 0.8344], ["Si", 0.4714, 0.3927, 0.0087], ["O", 0.0226, 0.5836, 0.819], ["O", 0.4503, 0.5237, 0.9531], ["O", 0.6049, 0.1267, 0.0865], ["O", 0.0982, 0.4441, 0.9664], ["O", 0.2229, 0.3047, 0.0883], ["O", 0.9075, 0.1755, 0.4743], ["Si", 0.6049, 0.7001, 0.1759], ["Si", 0.5206, 0.5456, 0.5993], ["O", 0.6653, 0.182, 0.8974], ["O", 0.503, 0.9191, 0.9406], ["O", 0.9044, 0.7608, 0.3734], ["Si", 0.1851, 0.9364, 0.6761], ["Si", 0.0348, 0.7415, 0.3288], ["O", 0.0428, 0.744, 0.1924], ["Si", 0.8909, 0.0228, 0.8549], ["O", 0.9033, 0.8813, 0.5625], ["O", 0.5853, 0.5661, 0.1834], ["O", 0.3874, 0.1517, 0.1353], ["Si", 0.9293, 0.0885, 0.3707], ["Mg", 0.1612, 0.2165, 0.6721], ["O", 0.0959, 0.8302, 0.6633], ["O", 0.9196, 0.7568, 0.0156], ["Mg", 0.3258, 0.2848, 0.2218], ["Si", 0.1514, 0.0715, 0.8805], ["Si", 0.956, 0.8311, 0.6786], ["Si", 0.1679, 0.9594, 0.3555], ["O", 0.2042, 0.2357, 0.3249], ["Si", 0.2076, 0.9506, 0.088], ["O", 0.6142, 0.2004, 0.4899], ["O", 0.7048, 0.8216, 0.4773], ["Si", 0.5805, 0.7685, 0.4419], ["Si", 0.3887, 0.3367, 0.5226], ["Si", 0.8878, 0.2654, 0.1758], ["O", 0.5014, 0.9511, 0.1613], ["Si", 0.3891, 0.5909, 0.8418], ["O", 0.8039, 0.6204, 0.9047], ["O", 0.8024, 0.9917, 0.9514], ["O", 0.2316, 0.4519, 0.3685], ["O", 0.4163, 0.4074, 0.1346], ["O", 0.6273, 0.322, 0.286], ["O", 0.4333, 0.2936, 0.9267], ["O", 0.2089, 0.0661, 0.0102], ["O", 0.2493, 0.3135, 0.5371], ["O", 0.0393, 0.355, 0.4373], ["O", 0.5975, 0.7512, 0.3049], ["O", 0.0972, 0.4706, 0.1884], ["O", 0.2096, 0.9535, 0.8183], ["O", 0.5359, 0.1147, 0.305], ["O", 0.0005, 0.2911, 0.101], ["O", 0.4481, 0.2619, 0.6239], ["Si", 0.0495, 0.7595, 0.0561], ["O", 0.4531, 0.0502, 0.5623], ["O", 0.0686, 0.6061, 0.3486], ["Si", 0.1086, 0.3728, 0.0835], ["Si", 0.5344, 0.1562, 0.5942], ["O", 0.1519, 0.0561, 0.6274], ["O", 0.0156, 0.0755, 0.8909], ["O", 0.2749, 0.6185, 0.2207], ["O", 0.4635, 0.5648, 0.7248], ["O", 0.8368, 0.3789, 0.5372], ["O", 0.8503, 0.3758, 0.2475], ["O", 0.615, 0.1155, 0.6984], ["O", 0.7069, 0.7415, 0.0902], ["O", 0.906, 0.1499, 0.2491], ["O", 0.3164, 0.8749, 0.0479], ["O", 0.0974, 0.8867, 0.0372], ["Si", 0.1735, 0.3309, 0.4132], ["Si", 0.8882, 0.6051, 0.7933], ["O", 0.9274, 0.9112, 0.7836], ["O", 0.125, 0.8287, 0.3838], ["O", 0.7233, 0.3112, 0.7224], ["O", 0.3882, 0.7232, 0.8634], ["Si", 0.7155, 0.1837, 0.7666], ["O", 0.3173, 0.8917, 0.6388], ["Si", 0.8344, 0.8607, 0.4461], ["Si", 0.6672, 0.2372, 0.0253], ["Si", 0.8156, 0.6674, 0.0369], ["Mg", 0.3069, 0.2104, 0.9837], ["O", 0.2537, 0.5469, 0.8377], ["O", 0.6136, 0.3653, 0.0357], ["O", 0.8337, 0.5014, 0.7241], ["O", 0.4728, 0.8537, 0.4654], ["Mg", 0.941, 0.5102, 0.245], ["O", 0.2111, 0.1839, 0.8319], ["O", 0.1313, 0.667, 0.9936], ["Si", 0.5622, 0.2383, 0.3653], ["Si", 0.4538, 0.8687, 0.0609], ["O", 0.0164, 0.2827, 0.6477]]}, "structure_after_r2scan": {"lattice_angstrom": [[11.477, 0.049, 0.247], [0.049, 11.972, 0.201], [0.247, 0.201, 11.685]], "sites_fractional": [["Mg", 0.4155, 0.5705, 0.1378], ["O", 0.8283, 0.1196, 0.7657], ["Si", 0.1776, 0.5438, 0.2757], ["O", 0.8366, 0.9833, 0.3835], ["Si", 0.9483, 0.2899, 0.5311], ["Si", 0.3826, 0.9404, 0.5102], ["Mg", 0.6887, 0.4319, 0.1875], ["O", 0.8423, 0.5715, 0.1363], ["O", 0.4373, 0.3077, 0.4016], ["O", 0.4836, 0.7446, 0.1264], ["O", 0.6471, 0.4841, 0.6061], ["Si", 0.4889, 0.0901, 0.1796], ["Si", 0.761, 0.4197, 0.6517], ["O", 0.5443, 0.6581, 0.5206], ["O", 0.889, 0.7122, 0.7095], ["O", 0.0585, 0.0367, 0.3808], ["O", 0.2862, 0.9755, 0.417], ["Si", 0.1317, 0.5683, 0.9], ["O", 0.1971, 0.9731, 0.2141], ["Mg", 0.6555, 0.0069, 0.9783], ["O", 0.7948, 0.2419, 0.0753], ["O", 0.4257, 0.4678, 0.549], ["Mg", 0.3742, 0.8743, 0.8667], ["Si", 0.4732, 0.394, 0.006], ["O", 0.029, 0.5849, 0.8112], ["O", 0.4571, 0.5272, 0.9577], ["O", 0.6077, 0.1225, 0.1], ["O", 0.0917, 0.4579, 0.9724], ["O", 0.2243, 0.3101, 0.0754], ["O", 0.9041, 0.1751, 0.4745], ["Si", 0.6063, 0.6949, 0.182], ["Si", 0.5225, 0.5469, 0.603], ["O", 0.659, 0.1771, 0.905], ["O", 0.5171, 0.9165, 0.9591], ["O", 0.9025, 0.7679, 0.3688], ["Si", 0.1901, 0.9313, 0.677], ["Si", 0.0346, 0.7436, 0.322], ["O", 0.0454, 0.751, 0.1856], ["Si", 0.8907, 0.0257, 0.8497], ["O", 0.9112, 0.8744, 0.5591], ["O", 0.584, 0.5638, 0.1875], ["O", 0.3829, 0.151, 0.1217], ["Si", 0.9271, 0.0886, 0.3741], ["Mg", 0.1637, 0.2088, 0.6629], ["O", 0.0917, 0.8341, 0.6836], ["O", 0.9188, 0.7572, 0.0095], ["Mg", 0.3225, 0.282, 0.2067], ["Si", 0.1622, 0.0687, 0.867], ["Si", 0.9492, 0.8322, 0.6839], ["Si", 0.1672, 0.9567, 0.3509], ["O", 0.2099, 0.2456, 0.3261], ["Si", 0.2029, 0.9533, 0.081], ["O", 0.6112, 0.1915, 0.4822], ["O", 0.7051, 0.8196, 0.4843], ["Si", 0.5842, 0.7673, 0.4431], ["Si", 0.3893, 0.3411, 0.5285], ["Si", 0.8851, 0.2637, 0.1761], ["O", 0.4879, 0.9537, 0.1788], ["Si", 0.3965, 0.596, 0.8473], ["O", 0.8091, 0.6108, 0.9106], ["O", 0.8164, 0.0034, 0.9642], ["O", 0.2294, 0.4598, 0.3714], ["O", 0.4179, 0.4055, 0.1347], ["O", 0.6283, 0.3019, 0.2686], ["O", 0.4329, 0.3063, 0.9201], ["O", 0.2087, 0.0665, 1.0], ["O", 0.2468, 0.3181, 0.5373], ["O", 0.0364, 0.3551, 0.4348], ["O", 0.6133, 0.7428, 0.3089], ["O", 0.0972, 0.465, 0.1934], ["O", 0.2285, 0.953, 0.8144], ["O", 0.5031, 0.1211, 0.3103], ["O", 0.0021, 0.2928, 0.1007], ["O", 0.4413, 0.2533, 0.6228], ["Si", 0.0494, 0.7645, 0.0489], ["O", 0.4512, 0.0438, 0.5626], ["O", 0.0621, 0.6086, 0.3417], ["Si", 0.1077, 0.3779, 0.0832], ["Si", 0.5298, 0.1499, 0.592], ["O", 0.1562, 0.0507, 0.6301], ["O", 0.0243, 0.0657, 0.8651], ["O", 0.2712, 0.6171, 0.2094], ["O", 0.4727, 0.5701, 0.7307], ["O", 0.8351, 0.3739, 0.5429], ["O", 0.8449, 0.3722, 0.2449], ["O", 0.6098, 0.1218, 0.7], ["O", 0.705, 0.7356, 0.0862], ["O", 0.9059, 0.1505, 0.2516], ["O", 0.3188, 0.8786, 0.0472], ["O", 0.0976, 0.8894, 0.026], ["Si", 0.1758, 0.3376, 0.4132], ["Si", 0.8905, 0.6014, 0.7926], ["O", 0.8979, 0.9129, 0.7785], ["O", 0.1267, 0.8262, 0.3755], ["O", 0.7165, 0.3155, 0.7338], ["O", 0.3977, 0.7239, 0.8704], ["Si", 0.7073, 0.1865, 0.7706], ["O", 0.3118, 0.8798, 0.6203], ["Si", 0.8357, 0.8618, 0.4485], ["Si", 0.667, 0.2326, 0.0308], ["Si", 0.8189, 0.6639, 0.0374], ["Mg", 0.3058, 0.2145, 0.9694], ["O", 0.2609, 0.5523, 0.8415], ["O", 0.615, 0.3602, 0.0323], ["O", 0.8377, 0.5006, 0.7248], ["O", 0.478, 0.8565, 0.4545], ["Mg", 0.9362, 0.5034, 0.2535], ["O", 0.2222, 0.1814, 0.8195], ["O", 0.1322, 0.6747, 0.9844], ["Si", 0.555, 0.2354, 0.3621], ["Si", 0.4561, 0.8708, 0.0794], ["O", 0.0143, 0.2704, 0.6446]]}, "run_times": ["r²SCAN and HSE06 on the channel's crystal in our DFT code (8 atoms): 40 s on 16 vCPUs (AMD EPYC).", "melt, quench and vibrations of the glass with PET-MAD, 6 runs (112 atoms): 4,597 to 8,632 s each on 4 vCPUs (AMD EPYC).", "r²SCAN relaxation of the glass in our DFT code, 6 runs (112 atoms): 106 to 1,488 s each on 16 vCPUs (AMD EPYC, Intel Xeon).", "levels of the glass in our DFT code, once with HSE06 and twice with dielectric-dependent PBE0, 6 runs (112 atoms): 199 to 477 s each on 16 vCPUs (AMD EPYC, Intel Xeon).", "melt and quench of the insulator on the channel with PET-MAD, 10 runs (244 atoms): 1,240 to 1,732 s each on 16 vCPUs (AMD EPYC).", "r²SCAN relaxation of the stack in our DFT code, 10 runs (244 atoms): 248 to 652 s each on 16 vCPUs (AMD EPYC, Intel Xeon)."]}